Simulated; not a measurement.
{"formula": "FrAg2Br3", "space_group": "Cmcm", "property": "refractive index and optical absorption", "method": {"name": "r²SCAN+rVV10 by independent particles, moved to HSE06's gap, without excitons, local fields, phonons or spin–orbit coupling", "program": "dft", "known_error": "In our tests on 54 crystals with direct gaps over 1.2 eV, it missed the refractive index measured below the gap by 3% on average, while Abbe numbers were about a quarter too high, and absorption near the edge was often only half the measured."}, "notes": ["The onsets share the error of HSE06's gap. In our tests on 80 compounds of Cu or Ag, HSE06 missed the measured gap by 0.35 eV on average, and was usually too narrow.", "The remaining notes are on the crystal's structure and ground state.", "Nearly all the compounds of Fr from which the hull is built are copies of like elements' compounds, so a missing competing phase is likelier than usual.", "r²SCAN+rVV10 puts Cu's and Ag's filled d levels too high, so such a compound's gap is typically 1 to 2 eV too narrow, and can close."], "caution": "Some of these results are doubtful; see the notes after them.", "structure": {"cell": {"a": 10.528, "b": 12.757, "c": 5.921}, "sites": [["Fr", "4c", 0, 0.1866, 0.25], ["Ag", "8e", 0.3305, 0, 0], ["Br", "4c", 0, 0.6223, 0.25], ["Br", "8g", 0.2046, 0.8626, 0.25]], "relaxed_in": "r²SCAN+rVV10", "starting_structure": "a guess, made by putting other elements into another crystal's structure, with its cell estimated from like compounds, by learned potentials and a fit to DFT's volumes"}, "values": {"refractive_index_at_long_wavelengths": 1.91, "electronic_permittivity": 3.63, "refractive_index_at_589_nm": 1.96, "refractive_index_at_589_nm_by_polarisation": {"along a": 1.96, "along b": 1.97, "along c": 1.96}, "birefringence_at_long_wavelengths": 0.011, "birefringence_at_589_nm": 0.016, "abbe_number": 20, "onset_of_direct_absorption_at_1_per_μm_eV": 3.24, "onset_above_band_gap_eV": 0.07, "onset_of_direct_absorption_at_10_per_μm_eV": 4.15, "direct_absorption_at_589_nm_per_μm": 0, "efficiency_of_an_ideal_solar_cell_0.5_μm_thick_by_direct_absorption_percent": 2.6}, "ground_state": {"method": "r²SCAN+rVV10", "program": "dft", "energy_above_hull_meV_per_atom": 19, "magnetic_order": "none"}, "notes_on_the_results": {"notes": ["Every transition is moved up by 0.79 eV, which makes the least direct gap 3.17 eV, as in HSE06. That is also its band gap.", "The transition across r²SCAN+rVV10's least direct gap, at Γ, is allowed: its Kane energy 2|p|²/m is 1.27 eV, as a mean over polarisations (3.8 along a, 0.00 along b and 0.00 along c). Another strong transition lies only 0.07 eV higher, and isn't counted.", "Some polarisation reaches 1 per μm at 3.18 eV, and at 3.37 eV all of them do, a spread of 0.18 eV. By axis, it is first reached at 3.18 eV along a, 3.37 eV along b and 3.25 eV along c.", "Up to 10 eV, the mean ε₂, smoothed by 0.1 eV, has peaks of 1.2 at 4.3 eV, 1.9 at 5.5 eV and 5.4 at 8.2 eV.", "Sunlight (AM1.5G) offers 1.1 mA/cm² above the band gap of 3.17 eV, of which a film 500 nm thick on a mirror, with no reflection at its front, absorbs 1.0. With only the radiative loss of a perfect absorber with that gap, a film's efficiency would be 2.6%.", "Spin–orbit coupling, which is left out, narrows the least direct gap by 0.11 eV, and may move the onsets by as much."]}, "run_times": {"this_property": ["HSE06 single point with band energies (12 atoms, 36 k-points, bands at 6 k-points): 33 s on 32 vCPUs (Intel Xeon).", "r²SCAN+rVV10 single point with independent-particle optics, 2 runs (12 atoms, 48 k-points): 52 s (1 k-point for the optics, 24 empty bands) and 9.4 min (69 empty bands, k·p interpolation between the k-points) on 4 vCPUs (Intel Xeon).", "Together these used 59 vCPU-minutes."]}}